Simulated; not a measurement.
{"formula": "La2PdPt3In2", "space_group": "P3m1", "property": "plasma frequency and Fermi velocity", "method": {"name": "r²SCAN", "program": "The DFT code and BoltzTraP2 26.3.1", "known_error": "In our tests on 28 metals, its plasma frequencies missed the measured ones by 13% in the median and were mostly too high, most of all in the magnets Fe and FeSn, at 1.7 and 2.6 times the measured."}, "notes": ["BoltzTraP2 interpolated the bands from 396 irreducible k-points. The sums over the Fermi surface are at 300 K, without spin–orbit coupling. The plasma frequency is Drude's, unscreened. All electrons are taken to have one mean free path λ, which isn't calculated. Correlations that make electrons heavier are left out."], "structure": {"cell": {"a": 4.636, "c": 9.484}, "sites": [["La", "1a", 0, 0, 0], ["La", "1b", "1/3", "2/3", 0.4933], ["Pd", "1a", 0, 0, 0.6686], ["Pt", "1a", 0, 0, 0.3342], ["Pt", "1b", "1/3", "2/3", 0.1668], ["Pt", "1b", "1/3", "2/3", 0.8198], ["In", "1c", "2/3", "1/3", 0.2479], ["In", "1c", "2/3", "1/3", 0.7506]], "relaxed_in": "r²SCAN", "starting_structure": "a calculated one from the Open Quantum Materials Database"}, "values": {"plasma_frequency_eV": 4.39, "rms_fermi_velocity_1e5_m_per_s": 5.89, "resistivity_times_mean_free_path_1e-16_ohm_m2": 16.4, "lowest_plasma_frequency_eV": 3.17, "highest_plasma_frequency_eV": 4.89, "resistivity_times_mean_free_path_along_best_axis_1e-16_ohm_m2": 13.5, "resistivity_times_mean_free_path_along_worst_axis_1e-16_ohm_m2": 28.9}, "ground_state": {"method": "r²SCAN", "program": "dft", "energy_above_hull_meV_per_atom": 11, "magnetic_order": "none"}, "notes_on_the_results": {"notes": ["The plasma frequency is 4.89 eV in the ab plane and 3.17 along c, with a root mean square of 4.39. On their own k-mesh, these sums have 0.47 states per eV and atom at the Fermi level.", "The resistivity times λ is 13.5 × 10⁻¹⁶ Ω m² in the ab plane and 28.9 along c, with a harmonic mean of 16.4."]}, "run_times": {"this_property": ["r²SCAN single point with band energies (8 atoms, 375 k-points, bands at 58 k-points): 23 s on 4 vCPUs (AMD EPYC).", "r²SCAN single point with band energies, 4 runs (8 atoms, 375 k-points): from 12 s (bands at 136 k-points) to 35 s (bands at 320 k-points) on 16 vCPUs (AMD EPYC), summing to 1.7 min.", "BoltzTraP2, band interpolation and Boltzmann transport, 3 runs (8 atoms, 5 bands): from 6 s (136 irreducible k-points) to 7 s (396 irreducible k-points) on 4 vCPUs (AMD EPYC), summing to 20 s.", "Together these used 30 vCPU-minutes."]}}